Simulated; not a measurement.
{"step": "H2O2* → 2 OH*", "covered_by": "Cl*, 8 in the cell, or 7.8 a nm²", "face": "Ir(111)", "about": "Part of a network of reactions for the thermal atomic layer deposition of Ir on itself. The slab was cut from the crystal at rev-vdW-DF2's lattice (a = 3.859 Å), and is 11.1 Å thick, with its lowest 67% of atoms held. In rev-vdW-DF2's tests of this slab with Cl, CO and an adatom, a finer k-mesh than the energies' moved an energy of adsorption by up to 0.02 eV (1.0%), a wider cell (where the site was the same) by 0.05 eV (2.3%), and more held layers by 0.06 eV (2.9%), where the percentages are of those energies' mean size.", "method": "Plane-wave PAW DFT in our DFT code. rev-vdW-DF2 made the structures and vibrations, from starts that learned potentials proposed, and r²SCAN+rVV10, optB88-vdW and RPBE are single points on those structures. optB88-vdW is close kin to rev-vdW-DF2, so their agreement shows little. RPBE has no dispersion, so it binds large fragments too weakly, to the slab and to each other. A star marks what is adsorbed. Energies are electronic, with no zero-point energy unless they say so. PET-MAD ran with D3 dispersion. The slab is Ir96, with its lowest 64 atoms held, in a cell of 1.03 nm² by 27.5 Å, with a dipole correction. Its k-mesh is 2×2 shifted for structures and 3×3 shifted for energies, which are extrapolated from a Gaussian smearing of 0.2 eV. Each energy had a search for lower electronic states. rev-vdW-DF2's also tested for a magnet, and the other methods have spin only where it found one. In a bond or a structure the slab's atoms are marked (s) and the layer's (l), and z is from the slab's highest atom under the layer alone. Atoms count as bonded within 1.22 times the sum of their covalent radii plus 0.1 Å, and hollows of different stacking aren't told apart. Wavenumbers are with the slab held still, so by the reduced mass the stretch of a bond to one of its atoms is too low, by up to about half where that atom is much the lighter. The layer is held still too, so the stretch of a heavy atom's bond to one of its light atoms can be several times too low. The layer's copies are spectators, and whatever the equation names is added to them. Every structure has that same count, which stay whole on the slab but are arranged anew, and its energy is taken against the layer alone, as its own search arranged it, which needn't be the lowest way. What is added can squeeze the spectators into the rest of a small cell, which can cost more than on a wide face at this coverage. Only a metal atom that is added, bare or in a complex, may bond to spectators, and not if one of its ligands is their like. Any other bond to one counts as another species, and so as another step. Whether such a layer would form, or last at a process's temperature, isn't tested here. Each reactant and product is at its lowest found, in a cell of its own with the whole layer.", "the_layer_alone_in_rev-vdW-DF2": {"copies_by_their_bonds": {"Cl to 1 Ir": 4, "Cl to 3 Ir": 4}}, "search": "The learned potential PET-MAD began 18 scans and 40 guesses with the bonds half made, tried tops in 80 further arrangements of the spectators, and refined the lowest. DFT tried 3 of its lowest paths, and a lower one may exist. Moves between sites, of the spectators too, are taken to be faster than the step.", "known_errors": ["Against 15 barriers of small molecules on Ru, Rh, Ir and NiAl, derived from measurements (three are those of functionals that match molecular beams, one of them RPBE), the mean absolute error was 0.41 eV (46% of the mean size) in rev-vdW-DF2, 0.50 (55%) in r²SCAN+rVV10, 0.35 (39%) in optB88-vdW and 0.16 (18%) in RPBE. On average rev-vdW-DF2 put the 7 from the gas 0.56 eV (77%) too low, the 5 splittings on the surface 0.29 eV (31%) too low and the 3 recombinations 0.28 eV (22%) too high. In rev-vdW-DF2, 29 differences between them of over 0.2 eV (0.87 on average) were 58% off, and 86% had the right sign. So rev-vdW-DF2 missed our pass mark (0.2 eV and 25%, with differences under 50% off and 85% right in sign). RPBE met it. Trends between faces are barely tested. No measured case had a halogen, a precursor or a large ligand, or was on Mo or a silicide.", "That check is of clean faces. Among spectators only two values were checked, water's binding among O on Ru and CO's barrier to burning among O on Rh (with 0.44 of a layer, against the measured 0.5), and the mean absolute error was 0.18 eV (20% of the mean size) in rev-vdW-DF2, 0.33 (37%) in r²SCAN+rVV10, 0.18 (21%) in optB88-vdW and 0.27 (30%) in RPBE. These are too few for a pass.", "A lower arrangement may exist. A fragment that is no step's reactant has seldom had such a start.", "Of 161 random states and tops on covered faces, a search twice as long from another seed found one lower by over 0.1 eV for 29 (18%), by 1.12 eV at most, and only a higher one for 25. It found one for 1 of the 2 that had none.", "In 14 random cases with no spin in the narrower cells, VASP's r²SCAN+rVV10 gave the saddles' heights over their two ends within 0.008 eV of this program's on average (1.0% of their mean size), and 0.04 eV at worst."], "outcome": "The top is a saddle that was converged on DFT's forces, with a negative curvature along its mode. DFT relaxations from its two sides gave the structures before and after it. Those could stop at 0.05 eV/Å, so either may be a shelf and no true minimum. The saddle's mode hardly changes the reacting O–O distance, so it's mainly another motion, such as a turn, a slide or an approach to the slab.", "top_above_the_reactants_eV": {"covered": {"rev-vdW-DF2": 0.19, "r²SCAN+rVV10": 0.21, "optB88-vdW": 0.16, "RPBE": 0.25, "range": "0.09 eV, 44% of their mean size (0.05 eV without RPBE)"}, "clean": {"rev-vdW-DF2": 0.07, "r²SCAN+rVV10": 0.11, "optB88-vdW": 0.07, "RPBE": 0.14}}, "top_above_the_free_molecule_eV": {"covered": {"rev-vdW-DF2": -0.41, "r²SCAN+rVV10": -0.59, "optB88-vdW": -0.51, "RPBE": 0.5, "range": "1.09 eV, 217% of their mean size (0.18 eV without RPBE)", "signs": "differ, but only by RPBE's"}, "clean": {"rev-vdW-DF2": -0.59, "r²SCAN+rVV10": -0.73, "optB88-vdW": -0.6, "RPBE": 0.07}}, "top_above_the_products_eV": {"covered": {"rev-vdW-DF2": 2.05, "r²SCAN+rVV10": 2.12, "optB88-vdW": 2.05, "RPBE": 1.95, "range": "0.17 eV, 8% of their mean size (0.07 eV without RPBE)"}, "clean": {"rev-vdW-DF2": 2.45, "r²SCAN+rVV10": 2.7, "optB88-vdW": 2.44, "RPBE": 2.22}}, "reaction_energy_eV": {"covered": {"rev-vdW-DF2": -1.87, "r²SCAN+rVV10": -1.91, "optB88-vdW": -1.89, "RPBE": -1.7, "range": "0.21 eV, 11% of their mean size (0.04 eV without RPBE)", "signs": "agree"}, "clean": {"rev-vdW-DF2": -2.38, "r²SCAN+rVV10": -2.59, "optB88-vdW": -2.38, "RPBE": -2.07}}, "rise_of_the_top_from_the_clean_face_eV": {"rev-vdW-DF2": 0.17, "r²SCAN+rVV10": 0.15, "optB88-vdW": 0.09, "RPBE": 0.44, "range": "0.35 eV, 165% of their mean size (0.08 eV without RPBE)", "signs": "agree"}, "rates": {"about": "By transition-state theory, at kT/h over the highest in free energy of the top and the two sides, with no tunnelling, diffusion or count of equivalent paths. Where two fragments meet, a constant is per site, and is to be multiplied by both coverages. The adsorbate's atoms vibrate harmonically on a rigid slab, with imaginary modes and those under 50 cm⁻¹ raised to that, which understates the entropy of what is loosely bound. They leave out the layer's own vibrations and the entropy of its arrangements.", "°C": [200, 300, 400], "forward": {"rev-vdW-DF2_zero_point_change_to_the_top_eV": -0.02, "rev-vdW-DF2_prefactor_over_the_top_at_300_°C_per_s": "4.2e+12", "log10_rate_constant_per_s": {"rev-vdW-DF2": [10.8, 11.1, 11.4], "r²SCAN+rVV10": [10.5, 10.9, 11.2], "optB88-vdW": [11.1, 11.4, 11.6], "RPBE": [10.2, 10.6, 11.0], "range": [0.9, 0.8, 0.6], "range_without_RPBE": [0.6, 0.5, 0.4]}}, "backward": {"rev-vdW-DF2_zero_point_change_to_the_top_eV": 0.02, "rev-vdW-DF2_prefactor_over_the_top_at_300_°C_per_s": "4.8e+12", "log10_rate_constant_per_s": {"rev-vdW-DF2": [-9.4, -5.5, -2.8], "r²SCAN+rVV10": [-10.1, -6.1, -3.4], "optB88-vdW": [-9.3, -5.5, -2.8], "RPBE": [-8.2, -4.6, -2.0], "range": [1.9, 1.5, 1.4], "range_without_RPBE": [0.8, 0.6, 0.6]}}, "from_the_gas": {"about": "Of an ideal gas that is trapped at every collision, and then either leaves or takes this step, on 15 sites a nm². It assumes a free way to where the path begins, which may be a ready hole in the layer, so the real chance may be orders of magnitude lower.", "collisions_per_site_and_s_at_10_Pa": [14000.0, 13000.0, 12000.0], "log10_chance_per_collision_if_the_way_in_is_free": {"rev-vdW-DF2": [-0.6, -1.1, -1.5], "r²SCAN+rVV10": [0.0, -0.1, -0.4], "optB88-vdW": [-0.1, -0.4, -0.9], "RPBE": [-10.2, -9.1, -8.4], "range": [10.2, 9.0, 8.0], "range_without_RPBE": [0.6, 1.0, 1.1]}}}, "in_rev-vdW-DF2": {"apart": {"H2O2*": "O to 1 Ir", "OH*": "O to 1 Ir"}, "along_the_path": {"before": {"eV_against_the_top_on_the_structures_mesh": -0.17, "parting_O1–O3_Å": 1.46, "bonded": "O to 1 Ir"}, "top": {"eV_against_the_top_on_the_structures_mesh": 0.0, "parting_O1–O3_Å": 1.5, "bonded": "O to 1 Ir"}, "after": {"eV_against_the_top_on_the_structures_mesh": -2.01, "parting_O1–O3_Å": 2.5, "bonded": "O to 1 Ir (×2)"}}, "at_the_top": {"bonds_to_the_slab_Å": {"O1–Ir(s)": [2.14]}, "own_bonds_Å": {"O1–H2": 1.03, "O1–O3": 1.5, "O3–H4": 0.99}, "bader_charge_e": 0.07, "bader_charges_e": {"O1": -0.56, "H2": 0.59, "O3": -0.54, "H4": 0.57}, "work_function_eV": {"the_layer_alone": 6.01, "with_it": 5.72}, "wavenumbers_cm-1": "43 147 212 239 343 410 614 862 1205 1345 2756 3477", "to_the_nearest_spectators_Å": ["H2–Cl(l) 1.97", "H4–Cl(l) 2.53", "O1–Cl(l) 3.07"], "structure_Å": "O1 0.00 0.00 2.10; H2 -0.97 -0.12 2.41; O3 0.60 -1.33 2.47; H4 1.48 -1.02 2.78; Ir(s) -0.08 0.20 -0.02; Cl(l) -2.94 -0.19 2.35; Cl(l) 3.82 -0.61 1.91; Cl(l) -1.47 2.68 2.33"}}, "notes": ["In RPBE the reactant lies above the free molecule at this structure, so barriers and rates from that state mean little there."], "doubts": ["The barrier to getting through the layer from the gas has no estimate here, and may be what limits this step.", "Some of these results are doubtful; see the notes after them."], "notes_on_the_results": {"doubts": ["On a rigid slab the saddle has no imaginary mode, so its lowest one is left out of the rates."]}, "run_times": ["a search for a fragment's layers with the learned potential PET-MAD (112 atoms): 2,053 s on 16 vCPUs (AMD EPYC).", "anneals by molecular dynamics, and relaxations with a learned potential, and not DFT (104 atoms): 101 s on one shared H100.", "relaxations with a learned potential, and not DFT (104 atoms): 1 s on one shared H100.", "rev-vdW-DF2 relaxation of a slab in our DFT code, 5 runs (104 atoms): 65 to 354 s each on 16 vCPUs (AMD EPYC, Intel Xeon).", "rev-vdW-DF2 single point on a slab in our DFT code, with a search for lower electronic states, 3 runs (104 to 108 atoms): 75 to 726 s each on 16 vCPUs (AMD EPYC, Intel Xeon).", "a search for a fragment's poses with the learned potential PET-MAD (100 atoms): 318 s on 16 vCPUs (AMD EPYC).", "a search for a step's saddles with the learned potential PET-MAD, 2 runs (100 to 108 atoms): 3,202 to 3,705 s each on 16 vCPUs (AMD EPYC, Intel Xeon).", "a search for a fragment's poses among spectators with the learned potential PET-MAD (108 atoms): 789 s on 16 vCPUs (Intel Xeon).", "rev-vdW-DF2 search for a saddle and its ends in our DFT code, with the learned potential PET-MAD choosing the steps (108 atoms): 1,768 s on 16 vCPUs (AMD EPYC).", "r²SCAN+rVV10 single point on a slab in our DFT code, with a search for lower electronic states, 2 runs (104 to 108 atoms): 242 to 285 s each on 16 vCPUs (AMD EPYC).", "optB88-vdW single point on a slab in our DFT code, with a search for lower electronic states, 2 runs (104 to 108 atoms): 56 to 86 s each on 16 vCPUs (AMD EPYC).", "RPBE single point on a slab in our DFT code, with a search for lower electronic states, 2 runs (104 to 108 atoms): 60 to 130 s each on 16 vCPUs (AMD EPYC, Intel Xeon).", "rev-vdW-DF2 force constants of an adsorbate by finite differences in our DFT code (108 atoms): 742 s on 16 vCPUs (Intel Xeon)."]}